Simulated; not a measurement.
{"formula": "Ca2CrO4", "space_group": "Pna2_1", "property": "orbital make-up of the electronic states", "method": {"name": "r²SCAN+U (U = 1 eV on Cr), with Löwdin's projections of the states", "program": "our DFT code", "known_error": "In our tests on eleven compounds of Cr to Ni, VASP's U, which acts on other orbitals than our DFT code's, gave the d states 1 to 9 points more of the valence edge, in one made the lowest empty state another band's, and moved the d states' centre up by up to 0.4 eV and the anion's p down by up to 0.6 in the five where those were compared, while another choice of orbitals often changes a share by 10 to 60% of itself."}, "notes": ["Our DFT code projects the states on free atoms' orbitals, made orthogonal by Löwdin's method, and our own script averages over energy, so counts and shares are approximate.", "A shell's centre is the mean energy of the middle 80% of its filled states, over all its element's atoms, and its marks are the means around their 10% and 90% points. Its count includes its share of the bonds, so a formally empty shell has one too.", "What a shell has below the lowest energy that is counted, as in the 2s bands of N, O and F, is left out, so its count can be short.", "Energies are from the valence-band top, and states are counted down to −12 eV. A shell may have gaps between its marks, so its centre is a mean and needn't be a level. Weight in a distant band can pull a mark far out, and the centre too.", "The U lowers the filled states of the shell that it acts on and raises the empty ones, so these figures depend on its size.", "The shares of the highest filled and the lowest empty state are means over any states that are degenerate with them. Those within 0.3 eV can differ, since a flatter band nearby can outweigh that state.", "The rest of the states lies in shells that aren't named, such as most elements' outer s, or in no orbital, as between the atoms. Most metals' empty p shells aren't projected on, so their neighbours' counts and shares take in part of that weight.", "The empty d shell of Ca is projected on for the shares, and not for the counts.", "The d shell of Ca is wide enough to take in part of the neighbours' states, so its weight in the filled states can be too high.", "The remaining notes are on the crystal's structure and ground state.", "In our tests on oxides, the gap in r²SCAN with a U missed measured ones by 0.5 eV on average, and was about as often too wide as too narrow.", "r²SCAN+U can choose the wrong magnetic order, or give one to a crystal that really has none."], "caution": "The crystal's structure or ground state is in some doubt; see the notes after the results.", "values": {"filled_shells": {"Cr 3d": {"electrons_per_atom": 4.0, "centre_eV": -3.68, "lower_mark_eV": -5.4, "upper_mark_eV": -0.3}, "O 2p": {"electrons_per_atom": 5.1, "centre_eV": -3.52, "lower_mark_eV": -5.1, "upper_mark_eV": -1.8}}, "shares_within_0.3_eV_of_the_valence_band_top_percent": {"Cr 3d": 49, "O 2p": 43, "Ca 3d": 4, "the rest": 4}, "shares_within_0.3_eV_of_the_conduction_band_bottom_percent": {"Cr 3d": 57, "O 2p": 31, "Ca 3d": 6, "the rest": 6}, "shares_of_the_highest_filled_state_percent": {"Cr 3d": 48, "O 2p": 45, "Ca 3d": 3, "the rest": 4}, "shares_of_the_lowest_empty_state_percent": {"Cr 3d": 58, "O 2p": 29, "Ca 3d": 7, "the rest": 6}}, "structure": {"cell": {"a": 13.413, "b": 5.565, "c": 9.572}, "sites": [["Ca", "4a", 0.0481, 0.2228, 0], ["Ca", "4a", 0.1201, 0.1827, 0.3551], ["Ca", "4a", 0.1288, 0.7267, 0.7774], ["Ca", "4a", 0.2031, 0.6769, 0.1274], ["Cr", "4a", 0.0294, 0.2772, 0.6449], ["Cr", "4a", 0.2264, 0.6758, 0.4899], ["O", "4a", 0.0169, 0.0613, 0.7749], ["O", "4a", 0.0272, 0.457, 0.2128], ["O", "4a", 0.0474, 0.7832, 1.0001], ["O", "4a", 0.1217, 0.8568, 0.5307], ["O", "4a", 0.1474, 0.3736, 0.5796], ["O", "4a", 0.1911, 0.115, 0.1317], ["O", "4a", 0.1988, 0.4394, 0.9256], ["O", "4a", 0.2409, 0.4922, 0.3386]], "relaxed_in": "r²SCAN+U (U = 1 eV on Cr)", "starting_structure": "a calculated one from the Materials Project"}, "ground_state": {"method": "r²SCAN+U", "program": "our DFT code", "energy_above_hull_meV_per_atom": 28, "magnetic_order": "ferrimagnetic", "kind_of_order_is_decided_in_this_method": false}, "notes_on_the_results": {"notes": ["The remaining notes are on the crystal's structure and ground state.", "The magnetic order is undecided, since the lowest states are too close to rank with confidence.", "The electrons with a U may settle in several states, and this is the lowest that a search found in this cell."]}, "run_times": {"this_property": ["Our DFT code, r²SCAN+U single point with density of states, 2 runs (56 atoms, 45 k-points, 300-point k-mesh for the density of states, spin-polarised): 14 to 22 min each on 16 vCPUs (Intel Xeon).", "Of these, the runs added for the analysis of the shells (methods run: r²SCAN+U) used 5.9 vCPU-hours.", "Of these, the runs added for the analysis of the band edges (methods run: r²SCAN+U) used 3.8 vCPU-hours.", "A calculation may also rest on runs that weren't added for it."]}}